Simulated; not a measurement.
{"formula": "ZnCr2VO6", "space_group": "P1", "property": "band gap", "method": {"name": "HSE06, without phonons or spin–orbit coupling", "program": "dft", "known_error": "In our tests on 44 magnetic insulators of 3d metals, HSE06 missed the measured gap, mostly an edge of absorption, by 0.7 eV on average, and was usually too wide."}, "notes": ["The least direct gap is taken within one spin.", "HSE06's band edges were sought on its k-mesh, at points where the ground state's bands lie at or near their edges, and where its own levels pointed to a narrower gap. So a place that symmetry doesn't fix is usually taken from those bands, and is only rough.", "HSE06 can hold up moments and open a false gap in a compound that is really a metal, as many with one d electron or a mixed valence are.", "Coordinates of k are in the reciprocal axes of the conventional cell.", "The remaining notes are on the crystal's structure and ground state.", "r²SCAN+U can choose the wrong magnetic order, or give one to a crystal that really has none."], "caution": "The crystal's structure or ground state is in some doubt; see the notes after the results.", "values": {"band_gap_eV": 2.46, "gap_type": "indirect", "valence_top_at": "near k = (0.46, −0.31, 0.08)", "conduction_bottom_at": "zone-boundary point k = (0.5, 0, 0)", "least_direct_gap_eV": 2.56, "least_direct_gap_at": "near k = (0.5, −0.18, 0.08)", "sizes_of_the_largest_moments_within_atomic_spheres_μB": {"Cr": 2.46, "V": 0.81}}, "structure": {"cell": {"a": 4.979, "b": 5.024, "c": 5.366, "alpha": 90.88, "beta": 117.24, "gamma": 119.24}, "sites": [["Zn", "1a", 0, 0, 0], ["Cr", "1a", 0.4422, 0.2138, 0.6467], ["Cr", "1a", 0.4506, 0.7221, 0.158], ["V", "1a", 0.0416, 0.5201, 0.5526], ["O", "1a", 0.2692, 0.9262, 0.8613], ["O", "1a", 0.274, 0.8085, 0.3874], ["O", "1a", 0.5286, 0.5985, 0.8545], ["O", "1a", 0.5962, 0.4493, 0.3812], ["O", "1a", 0.9495, 0.1252, 0.3627], ["O", "1a", 0.9512, 0.3383, 0.8604]], "relaxed_in": "r²SCAN+U (U = 1 eV on Cr and 1 eV on V)", "starting_structure": "a calculated one from the Alexandria database"}, "ground_state": {"method": "r²SCAN+U", "program": "dft", "energy_above_hull_meV_per_atom": 76, "band_gap_eV": 0.95, "magnetic_order": "ferromagnetic", "kind_of_order_is_decided_in_this_method": false}, "notes_on_the_results": {"notes": ["Both edges belong to the majority spin.", "The remaining notes are on the crystal's structure and ground state.", "The magnetic order is undecided, since the lowest states are too close to rank with confidence.", "The gap depends on the order: in r²SCAN+U and on the same k-points, another state, with opposed spins and no net moment, has a gap that is 0.30 eV wider."]}, "run_times": {"this_property": ["HSE06 single point with band energies (10 atoms, 80 k-points, bands at 7 k-points, spin-polarised): 45 s on 16 vCPUs (AMD EPYC)."]}}